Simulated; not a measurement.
{"formula": "Ge4Te3Se", "space_group": "P2/c", "property": "dielectric response", "method": {"name": "r²SCAN perturbation theory for the field, and r²SCAN+rVV10 finite displacements for the vibrations, at 0 K", "program": "dft", "known_error": "In our tests against measurements, in r²SCAN, electronic permittivities of main-group and closed-shell compounds were typically 4% too high (65 crystals)."}, "notes": ["In our tests on crystals that have gaps under 1.5 eV and no Pb or Bi, the electronic permittivity was up to 40% off.", "The indices and the reflectance, at normal incidence, hold well below the gap and above the vibrations, and the polarisability is by Clausius and Mossotti's relation. A single permittivity is a mean over directions, and the single index and the reflectance follow from the mean electronic permittivity. The principal indices are listed lowest first, and the birefringence is their spread.", "Tensors have x along a and y in the plane of a and b, and a Born tensor is that of the atom at its site's listed position, with a row for each direction of the field. An element's sites are numbered in the structure's order.", "The listed frequencies are harmonic, at Γ and transverse, with each degenerate set given once, and a negative one is imaginary. Stability away from Γ wasn't calculated.", "The values leave out spin–orbit coupling."], "caution": "Some of these results are doubtful; see the notes after them.", "values": {"static_permittivity": null, "electronic_permittivity": 50.7, "ionic_permittivity": null, "refractive_index": 7.12, "principal_refractive_indices": [6.02, 6.882, 8.274], "birefringence": 2.254, "reflectance_below_the_gap": 0.568, "electronic_polarisability_Å3_per_formula_unit": 46.6, "static_permittivity_tensor": null, "electronic_permittivity_tensor": [[60.8, 0, -10.1], [0, 36.2, 0], [-10.1, 0, 55.0]], "born_charges_e": [{"site": "Ge1", "mean": 6.64, "tensor": [[7.65, 1.5, -0.83], [1.16, 5.07, 1.4], [-0.82, 1.28, 7.19]]}, {"site": "Ge2", "mean": 6.92, "tensor": [[8.38, 1.03, -1.1], [0.96, 4.48, 1.22], [-1.07, 0.89, 7.9]]}, {"site": "Te1", "mean": -5.73, "tensor": [[-7.85, 0, 1.33], [0, -3.3, 0], [1.93, 0, -6.06]]}, {"site": "Te2", "mean": -7.29, "tensor": [[-8.02, 0, 0.22], [0, -5.6, 0], [0.03, 0, -8.24]]}, {"site": "Te3", "mean": -7.65, "tensor": [[-8.12, 0, 1.26], [0, -6.19, 0], [0.69, 0, -8.63]]}, {"site": "Se", "mean": -6.45, "tensor": [[-8.07, 0, 1.06], [0, -4.01, 0], [1.13, 0, -7.26]]}], "infrared_active_frequencies_cm-1": [-98, 6, 66, 68, 74, 76, 78, 78, 86, 97, 106, 110, 111, 118, 119, 122, 125, 144, 156, 166, 185], "permittivity_that_each_adds": null, "other_optical_frequencies_cm-1": [-55, 41, 47, 55, 61, 65, 71, 72, 80, 83, 86, 91, 95, 98, 110, 111, 116, 119, 126, 128, 144, 156, 170, 190], "highest_polar_longitudinal_frequency_cm-1": 187}, "structure": {"cell": {"a": 7.178, "b": 8.523, "c": 7.197, "beta": 109.95}, "sites": [["Ge", "4g", 0.2473, 0.1483, 0.4917], ["Ge", "4g", 0.2679, 0.3413, 0.0157], ["Te", "2e", 0, 0.3722, 0.25], ["Te", "2e", 0, 0.8774, 0.25], ["Te", "2f", 0.5, 0.6231, 0.25], ["Se", "2f", 0.5, 0.1377, 0.25]], "relaxed_in": "r²SCAN+rVV10", "starting_structure": "a calculated one from the Alexandria database"}, "ground_state": {"method": "r²SCAN+rVV10", "program": "dft", "energy_above_hull_meV_per_atom": 60, "magnetic_order": "none"}, "notes_on_the_results": {"notes": ["The least direct gap is only 0.39 eV in r²SCAN+rVV10, whose gaps are usually too narrow, so the electronic permittivity and the figures that grow with it may be too large. In our tests r²SCAN's ε∞ was 7% above measurement in GaAs, but 29% in Cu₂O, whose band edge has d states.", "The static permittivity is too unsure to count as a result. A vibration at Γ is imaginary, at 98i cm⁻¹, so in r²SCAN+rVV10 the crystal would distort, unless zero-point motion or heat holds it. The ions' response holds only at a minimum. Moving the atoms along the vibration at 98i cm⁻¹ would lower the space group to Pc. From the electrons and the real vibrations alone, the static permittivity would be 104 along b, and from 97.4 to 26781 in the plane of a and c, with a mean of 8994. That leaves out a polar vibration that came out imaginary or at zero, so a real crystal's value may be far higher for a field along that vibration's dipole.", "The lowest optical vibration's kinetic energy is 60% Ge, 21% Te and 19% Se, and the highest one's 64% Ge, 25% Se and 11% Te.", "By site, the lowest vibration's kinetic energy is 47% Ge1, 19% Se and 14% Ge2.", "The structure's symmetry forbids piezoelectricity.", "The remaining notes are on the crystal's structure and ground state.", "In r²SCAN+rVV10, a gap as narrow as this crystal's is often half the real one, or less."]}, "run_times": {"this_property": ["r²SCAN+rVV10 finite-difference Γ-point phonons with their ground state (16 atoms, 120 k-points): 9.5 min on 16 vCPUs (Intel Xeon 6975P-C).", "r²SCAN DFPT permittivity and Born charges with their ground state (16 atoms, 120 k-points, further k-points of its own for the field's response): 9.6 min on 16 vCPUs (AMD EPYC).", "Together these used 5.1 vCPU-hours."]}}